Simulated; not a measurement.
{"formula": "CeNi4PdH7", "space_group": "F-43m", "property": "electric field gradients and quadrupole couplings", "method": {"name": "r²SCAN", "program": "our DFT code", "known_error": "In our tests on 74 crystals, none a known magnet or with a U, 83 quadrupole couplings lay typically 10% from the measured ones, but small ones can be far off, and in four salts with nearly degenerate d orbitals Fe's Mössbauer splittings were mostly 1.6 to 3 times too large."}, "notes": ["The gradients are for atoms at rest. Vzz is the tensor's principal value of largest size. A coupling is the size of eQVzz/h, for the isotope's tabulated quadrupole moment Q (Stone, IAEA, INDC(NDS)-0833, 2021). A site's number counts its element's sites in the structure's order.", "Spin–orbit coupling is left out, which can move the gradients at and beside Ce. In our tests it moved some heavy elements' by next to nothing, and Bi's in Bi₂Se₃ by over half.", "The gradient at Ni is less sure than the known error says. In our repeats of gradients over 0.3 × 10²¹ V/m² that passed our other checks, our DFT code's and VASP's sizes differed by over a quarter at 17 of 48 sites of Ni and 12 of 44 of Ir, against 4% of all others.", "The gradients are those of the magnetic state, whose order, uneven filling of the orbitals or slight distortion can give a site a gradient or an asymmetry that the structure's symmetry forbids. Where it makes a site's atoms differ, the largest is given. An NQR line leaves out the hyperfine field of that order, which would split it.", "Our tests had no ²H.", "The remaining notes are on the crystal's structure and ground state.", "r²SCAN leaves the 4f electron of trivalent Ce at the Fermi level, which can make an insulator a metal. A partly filled 4f shell has several states in r²SCAN, and a calculation can end in one that is up to 0.1 eV per atom above the lowest.", "r²SCAN can give a metal moments that are too large, or that the real one lacks, and can choose the wrong order."], "caution": "Some of these results are doubtful; see the notes after them.", "values": {"sites": {"Ce": {"Vzz_1e21_V_per_m2": 0.0}, "Ni": {"Vzz_1e21_V_per_m2": 0.19, "asymmetry": 0.0, "isotope": "61Ni", "quadrupole_coupling_size_MHz": 0.734, "highest_NQR_line_MHz": 0.367}, "Pd": {"Vzz_1e21_V_per_m2": 0.0}, "H1": {"Vzz_1e21_V_per_m2": 0.0}, "H2": {"Vzz_1e21_V_per_m2": -0.55, "asymmetry": 0.47, "Vzz_axis": "along ⟨110⟩", "isotope": "2H", "quadrupole_coupling_size_MHz": 0.038, "highest_NQR_line_MHz": 0.033}}}, "structure": {"cell": {"a": 7.547}, "sites": [["Ce", "4a", 0, 0, 0], ["Ni", "16e", 0.6244, 0.6244, 0.6244], ["Pd", "4c", 0.25, 0.25, 0.25], ["H", "4b", 0.5, 0.5, 0.5], ["H", "24g", 0, 0.25, 0.25]], "relaxed_in": "r²SCAN", "starting_structure": "a calculated one, made by putting other elements into a structure from the Materials Project or the Crystallography Open Database and relaxing it with the learned potential PET-OMat"}, "ground_state": {"method": "r²SCAN", "program": "our DFT code", "energy_above_hull_meV_per_atom": 32, "magnetic_order": "ferromagnetic", "kind_of_order_is_decided_in_this_method": false}, "notes_on_the_results": {"notes": ["At Ni, a coarser mesh of k-points may change the gradient by up to a quarter, or by 0.04 × 10²¹ V/m² where it is small.", "The remaining notes are on the crystal's structure and ground state.", "The magnetic order is undecided, since the lowest states are too close to rank with confidence."]}, "run_times": {"this_property": ["Our DFT code, r²SCAN single point with electric field gradients (13 atoms, 12×12×12 k-mesh, spin-polarised): 54 s on 16 vCPUs (Intel Xeon).", "Our DFT code, r²SCAN single point with electric field gradients (13 atoms, 9×9×9 k-mesh, spin-polarised): 79 s on 4 vCPUs (Intel Xeon).", "Together these used 20 vCPU-minutes."]}}